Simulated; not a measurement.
{"formula": "ZrTa2Si", "space_group": "Cmcm", "property": "optical response and colour of a metal", "method": {"name": "r²SCAN", "program": "dft", "known_error": "In our tests on 21 metals, its reflectance near 633 nm missed the measured one by 4 percentage points in the median, but by 19 to 28 in copper, TiN and AuAl₂, and in an earlier test by 38 in VN."}, "notes": ["The spectrum is that of independent particles, without local fields or spin–orbit coupling. The free electrons' damping isn't calculated, but taken as 0.1 eV. The transitions between bands are smeared by 0.1 eV, and their lifetimes, which would smooth peaks and dips, are left out.", "A reflectance is a flat surface's at normal incidence, and the colour is that of its mirror reflection in daylight. They and ε are means over polarisations. The film is free-standing and has that mean ε, and the sunlight is AM1.5G. The sphere is far smaller than the wavelength, and a value for a range is a mean over photon energy.", "The lowest plasmon is taken as the first energy at which ε₁ rises through zero with an ε₂ under 2, or under 5 if that zero is sharp. The strongest peak of energy loss can lie far higher. Over 8 eV ε₁ often grazes zero, so the plasmon can be many eV wide, and another zero could have counted. Its energy hasn't been tested against measurement."], "values": {"unscreened_plasma_energy_of_free_electrons_eV": 3.15, "least_unscreened_plasma_energy_over_polarisations_eV": 2.77, "polarisation_of_plasmon_and_onset": "along c", "lowest_plasmon_eV": 19.0, "interband_onset_eV": null, "reflectance_percent": {"450 nm": 50, "550 nm": 52, "633 nm": 54, "650 nm": 54}, "permittivity_at_633_nm": {"ε1": 2.3, "ε2": 23}, "interband_ε2": {"0.5 eV": 52, "0.75 eV": 41, "1 eV": 39, "1.25 eV": 33, "1.5 eV": 27, "2 eV": 23, "3 eV": 14, "5 eV": 11}, "colour_CIELAB": {"L*": 77, "a*": 0, "b*": 3, "C*": 3}, "sunlight_absorbed_by_an_opaque_piece_percent": 44, "daylight_through_a_10_nm_film_percent": 22, "width_of_hyperbolic_range_eV": 0.0, "absorption_of_a_small_sphere_in_water_um2_per_um3": {"400 to 700 nm": 14, "700 to 1350 nm": 4.6}, "mean_interband_ε2_from_800_to_2500_nm": 38}, "structure": {"cell": {"a": 3.611, "b": 10.013, "c": 8.03}, "sites": [["Zr", "4c", 0, 0.0501, 0.25], ["Ta", "8f", 0, 0.3566, 0.0483], ["Si", "4c", 0, 0.7627, 0.25]], "relaxed_in": "r²SCAN", "starting_structure": "a calculated one from the Alexandria database"}, "ground_state": {"method": "r²SCAN", "program": "dft", "energy_above_hull_meV_per_atom": 74, "magnetic_order": "none"}, "notes_on_the_results": {"notes": ["The free electrons' plasma energy is 3.15 eV (3.2 along a, 2.8 along b and 3.4 along c). The plasmon is given for light polarised along c, where the crystal conducts best. That polarisation's ε₁ first rises through zero at 0.88 eV, but with an ε₂ of 39 that is too damped to count as a plasmon. The lowest zero that is sharp, or has little loss, is the plasmon at 19.00 eV.", "For light polarised along c, the ε₂ of the transitions between bands is already over 1 at 0.3 eV, the lowest energy that is looked at, so no onset is given. A clear window, in which it stays under 1 just above the plasmon, is looked for only where the plasmon lies under 5 eV.", "At 633 nm, by axis, ε is 3.1 + 23i along a, 0.70 + 29i along b and 3.2 + 18i along c. Depending on the polarisation, it reflects 54% along a, 59% along b and 49% along c, a contrast of 10 points.", "The absorption of a small sphere of it in water has no strong, clear peak between 0.5 and 5 eV, but rises to 48 μm² per μm³ by 5 eV. The sphere's plasmon needs ε₁ near −3.5 and a small ε₂.", "From 1.99 eV to 2.88 eV, ε₁ is negative for one polarisation and positive for another, and that is the widest of several such stretches. But to count as hyperbolic it has to be larger in size than ε₂ in both, and no such range is 0.05 eV wide. Within that stretch it comes nearest at 2.72 eV, where ε is 2.3 + 15i along a, −2.3 + 15i along b and 1.5 + 19i along c."]}, "run_times": {"this_property": ["r²SCAN single point with independent-particle optics (8 atoms, 432 k-points, 216-point k-mesh for the optics, 116 bands, k·p interpolation between the k-points): 96 s on 4 vCPUs (AMD EPYC)."]}}